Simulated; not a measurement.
{"formula": "CaIrSiO6", "space_group": "P-31c", "property": "electric field gradients and quadrupole couplings", "method": {"name": "r²SCAN", "program": "dft", "known_error": "These runs use the DFT code's usual PAW data, as the ground state did."}, "notes": ["The gradients are for atoms at rest. Vzz is the tensor's principal value of largest size. A coupling is the size of eQVzz/h, for the isotope's tabulated quadrupole moment Q (Stone, IAEA, INDC(NDS)-0833, 2021).", "Spin–orbit coupling is left out, which can move the gradients at and beside Ir. In our tests it moved some heavy elements' by next to nothing, and Bi's in Bi₂Se₃ by over half.", "The gradient at Ir depends on how its open d shell is filled, which spin–orbit coupling, left out here, can change. In our tests on four salts of Fe with nearly degenerate d orbitals, the splittings were mostly 1.6 to 3 times too large.", "The remaining notes are on the crystal's structure and ground state.", "The magnetic orders were compared without spin–orbit coupling, which is strong on Ir, and can change which is lowest.", "r²SCAN can choose the wrong magnetic order, or give one to a crystal that really has none."], "caution": "The crystal's structure or ground state is in some doubt; see the notes after the results.", "structure": {"cell": {"a": 4.924, "c": 10.038}, "sites": [["Ca", "2b", 0, 0, 0], ["Ir", "2c", "1/3", "2/3", 0.25], ["Si", "2d", "2/3", "1/3", 0.25], ["O", "12i", 0.0218, 0.3805, 0.65]], "relaxed_in": "r²SCAN", "starting_structure": "a calculated one from the Alexandria database"}, "values": {"sites": {"Ca": {"Vzz_1e21_V_per_m2": -2.28, "asymmetry": 0.07, "isotope": "43Ca", "quadrupole_coupling_size_MHz": 2.25, "highest_NQR_line_MHz": 0.481}, "Ir": {"Vzz_1e21_V_per_m2": 8.8, "asymmetry": 0.1, "Vzz_axis": "along c", "isotope": "191Ir", "quadrupole_coupling_size_MHz": 174, "highest_NQR_line_MHz": 86.9}, "Si": {"Vzz_1e21_V_per_m2": 0.47, "asymmetry": 0.03}, "O": {"Vzz_1e21_V_per_m2": 6.92, "asymmetry": 0.31, "isotope": "17O", "quadrupole_coupling_size_MHz": 4.28, "highest_NQR_line_MHz": 1.26}}}, "ground_state": {"method": "r²SCAN", "program": "dft", "energy_above_hull_meV_per_atom": 73, "magnetic_order": "antiferromagnetic", "kind_of_order_is_decided_in_this_method": null}, "notes_on_the_results": {"notes": ["By Löwdin's projections in the DFT code, Ir's d orbitals hold 6.57 electrons, and dxy + dx²−y² − (dxz + dyz)/2 − dz² is −0.07, with z along the axis of Vzz. These counts move charge from anions to cations, so they compare only between sites with like neighbours, and to about 0.03 electron. A positive imbalance makes Vzz more positive, but uneven p orbitals, which aren't counted, often outweigh it.", "The gradient at Ir is less sure than the known error says.", "The gradients are those of the magnetic state, whose order, uneven filling of the orbitals or slight distortion can give a site a gradient or an asymmetry that the structure's symmetry forbids. Where it makes a site's atoms differ, the largest is given. Vzz runs from +6.60 to +6.92 at O. An NQR line leaves out the hyperfine field of that order, which would split it.", "The remaining notes are on the crystal's structure and ground state.", "The magnetic order is undecided, since the states that were compared may fill their orbitals differently.", "Without a U, the gap in r²SCAN of a compound with moments on an open d shell can be several times too narrow.", "We don't give a verdict on whether the magnetic order is decided, which is in doubt."]}, "run_times": {"this_property": ["r²SCAN single point with electric field gradients (36 atoms, 96 k-points, spin-polarised): 30 s on 16 vCPUs (Intel Xeon).", "r²SCAN single point (36 atoms, 96 k-points, spin-polarised): 50 s on 16 vCPUs (AMD EPYC).", "Together these used 21 vCPU-minutes."]}}